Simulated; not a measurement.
{"formula": "LaLuO3", "space_group": "R-3c", "property": "lattice thermal conductivity", "of": {"temperature_K": 300}, "method": {"name": "harmonic phonons by finite displacements in r²SCAN", "program": "Our DFT code for the forces and phonopy 4.13 for the interpolation, with our own scripts for the force constants and sums", "known_error": "In our tests of r²SCAN, 11 of 136 crystals with a measured structure had an imaginary mode, and in 7 crystals whose lowest mode was at 20i to 73i cm⁻¹, VASP's lay within 9 cm⁻¹ of it."}, "notes": ["The remaining notes are on the crystal's structure and ground state.", "The gap in r²SCAN is typically 20 to 30% too narrow, by our tests."], "caution": "Some of these results are doubtful; see the notes after them.", "values": {"conductivity_W_per_m_K": null}, "structure": {"cell": {"a": 5.962, "c": 14.367}, "sites": [["La", "6a", 0, 0, 0.25], ["Lu", "6b", 0, 0, 0], ["O", "18e", 0.3905, 0, 0.25]], "relaxed_in": "r²SCAN", "starting_structure": "a calculated one from the Open Quantum Materials Database"}, "ground_state": {"method": "r²SCAN", "program": "our DFT code", "energy_above_hull_meV_per_atom": 45, "magnetic_order": "none"}, "notes_on_the_results": {"notes": ["No conductivity was calculated, since the Boltzmann equation needs every phonon to be real.", "There are imaginary modes at 3 of the 4 wavevectors that were calculated. The lowest calculated mode is 106i cm⁻¹ at Γ. It has 57% of its kinetic energy on O and 39% on La, and moves the atoms mostly along c. O moves furthest. So the crystal would distort at 0 K, unless zero-point motion prevents it. Heat can make such a structure stable, which harmonic phonons can't show.", "The remaining notes are on the crystal's structure and ground state.", "The crystal lies 45 meV per atom above another structure of this formula, one from the Materials Project in space group Pnma."]}, "run_times": {"this_property": ["Our DFT code, r²SCAN single point, 30 runs: from 10 s (10 atoms, 4×4×4 k-mesh) to 33 s (20 atoms, 32 k-points) on 4 vCPUs (AMD EPYC), summing to 12 min.", "Our DFT code, r²SCAN DFPT permittivity and Born charges with their ground state (10 atoms, 4×4×4 k-mesh, further k-points of its own for the field's response): 23 s on 4 vCPUs (AMD EPYC).", "phonopy, phonon spectrum and thermal properties from given force constants (10 atoms): 3 s on 4 vCPUs (AMD EPYC).", "phonopy, phonon density of states from given force constants (10 atoms): 2 s on 4 vCPUs (AMD EPYC).", "Together these used 52 vCPU-minutes."]}}